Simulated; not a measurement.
{"formula": "Pd2Ag2Bi", "space_group": "C2/m", "property": "electric field gradients and quadrupole couplings", "method": {"name": "r²SCAN", "program": "our DFT code", "known_error": "In our tests on 74 crystals, 83 quadrupole couplings of various elements lay typically 10% from the measured ones, and within 25% four times in five, though small ones can be far off."}, "notes": ["The gradients are for atoms at rest. Vzz is the tensor's principal value of largest size. A coupling is the size of eQVzz/h, for the isotope's tabulated quadrupole moment Q (Stone, IAEA, INDC(NDS)-0833, 2021, and for Bi arXiv:2503.19488). The gradients are calculated with harder PAW data than usual, which can change the gradients at elements other than Bi by about a tenth.", "Spin–orbit coupling is left out, which can move the gradients at and beside Bi. In our tests it moved some heavy elements' by next to nothing, and Bi's in Bi₂Se₃ by over half.", "The gradient at Pd is what is left of large parts that cancel. In our repeats of gradients over 0.3 × 10²¹ V/m² that passed our other checks, our DFT code's and VASP's sizes differed by over a quarter at 3 of 36 sites of Pd and 12 of 55 of Pt."], "caution": "Some of these results are doubtful; see the notes after them.", "structure": {"cell": {"a": 8.625, "b": 4.281, "c": 6.201, "beta": 127.97}, "sites": [["Pd", "4i", 0.4016, 0, 0.2021], ["Ag", "4i", 0.1929, 0, 0.596], ["Bi", "2a", 0, 0, 0]], "relaxed_in": "r²SCAN", "starting_structure": "a calculated one from the Alexandria database"}, "values": {"sites": {"Pd": {"Vzz_1e21_V_per_m2": 3.52, "asymmetry": 0.97, "isotope": "105Pd", "quadrupole_coupling_size_MHz": 56.2, "highest_NQR_line_MHz": 14.9}, "Ag": {"Vzz_1e21_V_per_m2": 3.21, "asymmetry": 0.17}, "Bi": {"Vzz_1e21_V_per_m2": 25.9, "asymmetry": 0.35, "Vzz_axis": "at 73° to its shortest bond (to Pd)", "isotope": "209Bi", "quadrupole_coupling_size_MHz": 265, "highest_NQR_line_MHz": 43.7}}}, "ground_state": {"method": "r²SCAN", "program": "our DFT code", "energy_above_hull_meV_per_atom": 73, "magnetic_order": "none"}, "notes_on_the_results": {"notes": ["By Löwdin's projections, Bi's p orbital along the axis of Vzz holds 1.09 electrons, and the two across it 1.14 each on average. These counts move charge from anions to cations, so they compare only between sites with like neighbours, and to about 0.03 electron. In our tests an imbalance of under 0.2 electron followed the gradient poorly.", "At Pd and Ag, a coarser mesh of k-points may change the gradient by up to a quarter, or by 0.04 × 10²¹ V/m² where it is small.", "Where the asymmetry is near 1, Vzz's sign and axis say little."]}, "run_times": {"this_property": ["Our DFT code, r²SCAN single point with electric field gradients, 2 runs (5 atoms, 800 eV cutoff): 21 s (2,160 k-points) and 60 s (4,400 k-points) on 16 vCPUs (AMD EPYC).", "Our DFT code, r²SCAN single point (5 atoms, 1,008 k-points): 34 s on 4 vCPUs (AMD EPYC).", "Together these used 24 vCPU-minutes."]}}